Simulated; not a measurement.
{"formula": "SrPdGeSi2", "space_group": "I4mm", "property": "electric field gradients and quadrupole couplings", "method": {"name": "r²SCAN", "program": "our DFT code", "known_error": "In our tests on 74 crystals, 83 quadrupole couplings of various elements lay typically 10% from the measured ones, and within 25% four times in five, though small ones can be far off."}, "notes": ["The gradients are for atoms at rest. Vzz is the tensor's principal value of largest size. A coupling is the size of eQVzz/h, for the isotope's tabulated quadrupole moment Q (Stone, IAEA, INDC(NDS)-0833, 2021).", "The gradient at Pd is what is left of large parts that cancel. In our repeats of gradients over 0.3 × 10²¹ V/m² that passed our other checks, our DFT code's and VASP's sizes differed by over a quarter at 3 of 36 sites of Pd and 12 of 55 of Pt."], "caution": "Some of these results are doubtful; see the notes after them.", "values": {"sites": {"Sr": {"Vzz_1e21_V_per_m2": 1.45, "asymmetry": 0.0, "isotope": "87Sr", "quadrupole_coupling_size_MHz": 10.7, "highest_NQR_line_MHz": 1.79}, "Pd": {"Vzz_1e21_V_per_m2": -1.43, "asymmetry": 0.0, "isotope": "105Pd", "quadrupole_coupling_size_MHz": 22.9, "highest_NQR_line_MHz": 6.87}, "Ge": {"Vzz_1e21_V_per_m2": -6.17, "asymmetry": 0.0, "Vzz_axis": "along c (towards a neighbouring Pd)", "isotope": "73Ge", "quadrupole_coupling_size_MHz": 29.3, "highest_NQR_line_MHz": 4.88}, "Si": {"Vzz_1e21_V_per_m2": 4.57, "asymmetry": 0.38}}}, "structure": {"cell": {"a": 4.348, "c": 10.223}, "sites": [["Sr", "2a", 0, 0, 0], ["Pd", "2a", 0, 0, 0.3506], ["Ge", "2a", 0, 0, 0.6025], ["Si", "4b", 0, 0.5, 0.2453]], "relaxed_in": "r²SCAN", "starting_structure": "a calculated one from the Open Quantum Materials Database"}, "ground_state": {"method": "r²SCAN", "program": "our DFT code", "energy_above_hull_meV_per_atom": 27, "magnetic_order": "none"}, "notes_on_the_results": {"notes": ["By Löwdin's projections, Ge's p orbital along the axis of Vzz holds 1.04 electrons, and the two across it 0.89 each on average. These counts move charge from anions to cations, so they compare only between sites with like neighbours, and to about 0.03 electron. In our tests an imbalance of under 0.2 electron followed the gradient poorly.", "At Sr, Pd and Si, a coarser mesh of k-points may change the gradient by up to a quarter, or by 0.04 × 10²¹ V/m² where it is small."]}, "run_times": {"this_property": ["Our DFT code, r²SCAN single point with electric field gradients, 2 runs (5 atoms): 18 s (2,025 k-points) and 33 s (4,096 k-points) on 4 vCPUs (AMD EPYC).", "Our DFT code, r²SCAN single point (5 atoms, 972 k-points): 13 s on 4 vCPUs (AMD EPYC).", "Together these used 4.3 vCPU-minutes."]}}